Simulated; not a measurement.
{"step": "Ge• + NH₃ → Ge–NH₂ + H", "site": "a dangling bond on Ge, backed by two Si and one Ge", "place": "1.4 Å into the Si₀.₂₅Ge₀.₇₅ from interface 1, relaxed Si₀.₂₅Ge₀.₇₅(001) under SiO₂", "stack": "SiO₂ on relaxed Si₀.₂₅Ge₀.₇₅(001)", "series": ["a molecule that passivates one dangling bond and frees an H atom (at H107, a dangling bond on Ge, backed by two Si and one Ge) in a stack of SiO₂ on relaxed Si₀.₂₅Ge₀.₇₅(001), by the molecule", "the step X• + NH₃ → X–NH₂ + H (X is the site's own atom), at the dangling bonds in a stack of SiO₂ on relaxed Si₀.₂₅Ge₀.₇₅(001)"], "model": "The clean cell has 212 atoms and is 11.2 × 11.2 Å in the plane. It repeats 18 Å of Si₀.₂₅Ge₀.₇₅ and 12 Å of amorphous SiO₂, with no vacuum. In the plane the Si₀.₂₅Ge₀.₇₅ has r²SCAN's lattice constant (a = 5.611 Å). The alloy is ordered, but its atoms that bond to the film's anions are all Si, and those that bear H are Ge. Its band edges are those of a 16-atom cell of another order, which in r²SCAN lay within 0.06 eV (about 10% of the gap) of the mean of six random 64-atom ones. The film is one small, fully bonded network of about 2.2 g/cm³, which stands in for the glass. The channel's atoms with one, two and three bonds to O number 5, 2 and 1 at interface 1, and 4, 3 and 2 at interface 2. The cell has the bonds of a model of SiO₂ on relaxed Si₀.₅Ge₀.₅(001). That is one of 48 networks that were annealed by switching bonds under a model of springs, with four H atoms on chosen sorts of site. The learned potential PET-MAD relaxed the lowest, and r²SCAN chose among eight for a low energy, a clean gap, a small field in the channel and a usual density. The cell was aged until 47 anneals and pushes with PET-MAD proposed nothing that r²SCAN put 0.01 eV lower. r²SCAN then relaxed its atoms and its period. A real interface has many local structures, and this is only one. The alloy's order has two planes of pure Ge and two of half Ge in turn, which a trend with depth will follow.", "method": "Plane-wave PAW DFT in our DFT code, with waves that fade out about a cutoff of 510 eV and end at 561, the one k-point (¼, ¼, ¼) and 0.01 eV of Gaussian smearing. A model of springs sketched routes for this step, with its possible partners and the sides from which they meet. PET-MAD and another learned potential followed those, and proposed 7 routes. The meta-GGA r²SCAN took a single point at each one's top, and relaxed the ends of the lowest 5, with all atoms free in a fixed lattice. It ran a climbing-image nudged elastic band of five inner images on 3 of them, and the one with about the lowest top is given, with a preference for the named bonds and for low ends. The screened hybrid HSE06 then relaxed that route's ends and band again. The values in the double range-separated hybrid HISS and the long-range corrected hybrid LC-ωPBE are single points on HSE06's structures. The values in r²SCAN+rVV10 and the GGA RPBE are single points on r²SCAN's structures. The periodic images of each stage's fitted dipole are removed by this study's own model of layered dielectrics. Every functional's start, top and end were solved with a search for lower electronic states. This is one step at one site of one model, and another mechanism can be lower. The energies have no vibrations, tunnelling or temperature.", "known_errors": "Against 10 measured activation energies of H₂'s reaction with dangling bonds and of the H's loss, with zero-point terms, HSE06 was 0.35 eV off on average (16% of their size). That missed our marks, but beat predicting no change between like cases. The others' mean misses were: HISS 0.36 eV (17%), r²SCAN 0.39 eV (18%). At the Si and Ge of a channel, its barriers counted from H₂ in the gas were on average 0.33 eV too low (21%), and its energies to free an H atom 0.48 eV too high (18%). Some of the measured barriers count from H₂ dissolved in the oxide, which could move that first error by 0.1 eV (6%) either way. Those are all in Si, SiGe, SiC or SiO₂, and no other material's, passivant's or step's energy was checked. In 162 cases drawn at random, a wider search from another seed found a top over 0.1 eV lower in r²SCAN for 11, by up to 1.05 eV (65% of its barrier). In 124 cases, VASP's r²SCAN barrier on the same structures differed by 0.01 eV on average (0.9%). A site alone was relaxed once from the clean stack's structure, with no search for lower forms. ", "notes": ["In HSE06 the step between the relaxed ends differs from its name, as Si117–N213 also forms.", "In HSE06 and r²SCAN the H that is given off ends bonded to Si92, and not as a free atom.", "In HSE06 and r²SCAN the program warned that an end may lie above its minimum, which would make the barrier from it too low.", "In HSE06 the path dips at least 0.18 eV under its start on that side of the top, so the barrier from that dip is higher.", "In r²SCAN the path dips at least 0.11 eV under its start on that side of the top, so the barrier from that dip is higher.", "In r²SCAN another route's end, with the products placed otherwise, lies 0.08 eV under this one's, so the barrier from there is that much higher.", "The two paths differ in whether Si117–N213 changes, so some of the functionals' spread may come from that."], "conventions": "The reaction energy is the end's less the start's. Each is this route's own local minimum, with the reactants or the products side by side, and their lowest form can lie well under it. Atoms keep their numbers in the clean stack, but for added ones and the site's own H, which follow those, and z runs across the layers. Each near atom is given in one periodic image, so a bond may cross the cell's edge. An IAO charge is an atom's charge in our DFT code's intrinsic atomic orbitals.", "bonds_in_HSE06": {"broken": ["Ge83–Si92", "N213–H216"], "formed": ["Si92–H216", "Ge100–N213", "Si117–N213"]}, "barrier_eV": {"HSE06": 1.59, "HISS": 1.69, "LC-ωPBE": 1.58, "r²SCAN": 1.54, "r²SCAN+rVV10": 1.55, "RPBE": 1.51}, "reverse_barrier_eV": {"HSE06": 0.96, "HISS": 1.07, "LC-ωPBE": 1.19, "r²SCAN": 0.71, "r²SCAN+rVV10": 0.7, "RPBE": 0.55}, "reaction_energy_eV": {"HSE06": 0.63, "HISS": 0.61, "LC-ωPBE": 0.38, "r²SCAN": 0.83, "r²SCAN+rVV10": 0.84, "RPBE": 0.96}, "eV over the neutral dangling bond alone and NH₃ in the gas": {"start": {"HSE06": 0.38, "HISS": 0.36, "LC-ωPBE": 0.48, "r²SCAN": 0.15, "r²SCAN+rVV10": -0.11, "RPBE": 0.88}, "top": {"HSE06": 1.97, "HISS": 2.04, "LC-ωPBE": 2.06, "r²SCAN": 1.69, "r²SCAN+rVV10": 1.43, "RPBE": 2.39}, "end": {"HSE06": 1.01, "HISS": 0.97, "LC-ωPBE": 0.86, "r²SCAN": 0.98, "r²SCAN+rVV10": 0.73, "RPBE": 1.84}}, "agreement_of_the_functionals": {"spread_of_the_barrier": "0.18 eV, or 11% of HSE06's barrier", "all_give_the_reaction_energy_one_sign": true}, "paths": {"HSE06": {"distance_along_it_angstrom": [0.0, 1.78, 2.4, 3.32, 4.59, 5.44, 6.64], "uncorrected_energy_eV": [0.0, -0.18, -0.11, 1.58, 1.05, 0.85, 0.62], "lengths_angstrom": {"Ge83–Si92": [2.38, 2.39, 2.37, 2.47, 2.81, 2.9, 3.09], "Si92–H216": [3.44, 3.03, 2.78, 1.76, 1.52, 1.52, 1.51], "Ge100–N213": [2.35, 2.03, 2.04, 1.9, 1.83, 1.87, 1.96], "Si117–N213": [3.3, 3.36, 3.56, 3.51, 3.22, 2.64, 2.01], "N213–H216": [1.01, 1.01, 1.02, 1.61, 2.73, 3.06, 3.32]}}, "r²SCAN": {"distance_along_it_angstrom": [0.0, 1.22, 2.25, 3.24, 4.16, 4.86, 5.59], "uncorrected_energy_eV": [0.0, -0.11, -0.1, 1.54, 1.04, 0.97, 0.83], "lengths_angstrom": {"Ge83–Si92": [2.38, 2.39, 2.38, 2.48, 2.65, 2.83, 2.85], "Si92–H216": [3.48, 3.15, 2.88, 1.77, 1.53, 1.53, 1.53], "Ge100–N213": [2.36, 2.08, 2.05, 1.91, 1.84, 1.81, 1.85], "N213–H216": [1.01, 1.02, 1.02, 1.61, 2.51, 2.83, 2.84]}}}, "hydrogen's_vibrations_in_r²SCAN": {"moving_atoms_with_all_others_held": ["H216"], "harmonic_modes_per_cm": {"start": [854, 1214, 3445], "top": ["949i", 750, 966], "end": [598, 735, 1881]}, "zero_point_energy_to_add_eV": {"barrier": {"H": -0.235, "D": -0.167}, "reverse_barrier": {"H": -0.093, "D": -0.066}, "reaction_energy": {"H": -0.143, "D": -0.101}}}, "rates": {"about": "Estimates as (kT/h) exp(−barrier/kT), with any zero-point term above, and with no entropy or tunnelling. They are for atoms that already lie as at that end, so the supply of a reactant isn't in them. A barrier under 0.15 eV has none, nor has a path with no top between its ends, or an end that is held or that lies over a dip. The isotope ratio is from the harmonic partition functions of the modes above. An error of 0.1 eV is a factor of 18 at 125 °C, and of 6 at 400 °C.", "reverse at 125 °C": {"log10_per_second": {"HSE06": 1.9, "HISS": 0.6, "LC-ωPBE": -1.0, "r²SCAN": 5.1, "r²SCAN+rVV10": 5.2, "RPBE": 7.1}, "spread_in_decades": 8.1, "rate_over_that_with_D_for_every_moving_H": 2.4}, "reverse at 400 °C": {"log10_per_second": {"HSE06": 6.7, "HISS": 5.8, "LC-ωPBE": 4.9, "r²SCAN": 8.5, "r²SCAN+rVV10": 8.6, "RPBE": 9.7}, "spread_in_decades": 4.8, "rate_over_that_with_D_for_every_moving_H": 1.8}}, "electrons_in_HSE06": {"gap of Si₀.₂₅Ge₀.₇₅, eV": 0.83, "start": {"iao_charges": {"N213": -0.73, "H214": 0.32, "H215": 0.3, "H216": 0.32, "Ge100": 0.03}, "hirshfeld_spins": {"Ge100": 0.33, "Ge93": 0.11, "N213": 0.09}, "localised orbitals over the valence edge of Si₀.₂₅Ge₀.₇₅": [{"eV": 0.57, "spin": "up", "filling": 1.0, "largest_shares": {"Ge100": 0.28, "Ge93": 0.11, "N213": 0.07, "Ge82": 0.04}}]}, "top": {"iao_charges": {"N213": -0.79, "H214": 0.3, "H215": 0.3, "H216": 0.07, "Ge100": 0.27}, "hirshfeld_spins": {"H216": 0.18, "N213": 0.12, "Si92": 0.1, "Ge83": 0.09}, "localised orbitals over the valence edge of Si₀.₂₅Ge₀.₇₅": [{"eV": 0.25, "spin": "up", "filling": 1.0, "largest_shares": {"H216": 0.17, "Ge83": 0.12, "Ge100": 0.08, "Si99": 0.07}}, {"eV": 1.14, "spin": "down", "filling": 0.0, "largest_shares": {"H216": 0.12, "Ge83": 0.06, "Si99": 0.06, "Ge100": 0.06}}]}, "end": {"iao_charges": {"N213": -0.78, "H214": 0.31, "H215": 0.31, "H216": -0.09, "Ge100": 0.26}, "hirshfeld_spins": {"Ge83": 0.4, "Si92": 0.07}}}, "ends_in_HSE06": {"start": [{"atom": "N213", "bonds_angstrom": {"H215": 1.008, "H216": 1.01, "H214": 1.011}, "bond_angles_degrees": [108.5, 108.9, 110.2]}, {"atom": "H214", "bonds_angstrom": {"N213": 1.011}}, {"atom": "H215", "bonds_angstrom": {"N213": 1.008}}, {"atom": "H216", "bonds_angstrom": {"N213": 1.01}}, {"atom": "Ge100", "bonds_angstrom": {"Si92": 2.382, "Si97": 2.45, "Ge93": 2.522}, "bond_angles_degrees": [102.8, 105.4, 115.7]}], "end": [{"atom": "N213", "bonds_angstrom": {"H214": 1.016, "H215": 1.016, "Ge100": 1.957, "Si117": 2.008}, "bond_angles_degrees": [107.1, 107.5, 108.1, 109.9, 110.4, 113.8]}, {"atom": "H214", "bonds_angstrom": {"N213": 1.016}}, {"atom": "H215", "bonds_angstrom": {"N213": 1.016}}, {"atom": "H216", "bonds_angstrom": {"Si92": 1.513}}, {"atom": "Ge100", "bonds_angstrom": {"N213": 1.957, "Si92": 2.394, "Si97": 2.438, "Ge93": 2.505}, "bond_angles_degrees": [86.1, 102.0, 111.3, 115.5, 119.0, 119.5]}]}, "near_atoms_in_HSE06_angstrom": {"start": {"H216": [-0.45, 0.32, 1.76], "N213": [-0.56, 1.31, 1.6], "Si92": [-0.78, 0.3, -1.66], "H214": [-1.52, 1.56, 1.79], "Ge100": [0.3, 2.04, -0.46], "H215": [0.06, 1.81, 2.22], "Si99": [-2.62, -0.51, -0.36], "O182": [-2.44, -0.68, 1.3], "Ge84": [0.72, -1.09, -2.93], "O201": [3.08, 0.23, 0.96], "O189": [-0.13, -3.26, 0.94], "Ge95": [2.14, -2.36, -1.42], "Si103": [3.64, -0.9, -0.12], "O156": [1.9, 1.44, 3.04], "O185": [0.73, -0.74, 3.83], "Ge83": [-2.03, 1.67, -3.16], "Si98": [0.85, -4.01, -0.19], "Ge93": [2.34, 3.04, -1.56], "Si97": [-1.38, 3.83, -0.46], "Si113": [-3.12, -1.65, 2.41], "Si123": [3.31, 0.86, 2.44], "O195": [-1.6, 3.92, 1.2], "Si124": [1.16, 0.74, 4.31], "O183": [0.93, 4.53, 1.38], "O190": [-2.76, -1.13, 3.89], "O203": [-0.16, 1.54, 4.77], "Si117": [-0.48, 4.55, 2.16], "O154": [-4.68, 1.67, 1.06], "O165": [-0.2, 3.79, 3.55], "Si132": [-0.81, 3.04, 4.83], "O198": [-2.41, 3.1, 4.61]}, "top, those over 0.1 Å from the start": {"H216": [0.0, 0.0, 0.0], "N213": [0.15, 1.28, 0.97], "Si92": [-0.73, 0.2, -1.59], "H214": [-0.77, 1.31, 1.38], "Ge100": [0.24, 2.2, -0.69], "H215": [0.84, 1.49, 1.68], "Si97": [-1.44, 3.91, -0.49]}, "end, those over 0.1 Å from the start": {"H216": [0.33, -0.64, 0.0], "N213": [-0.13, 2.33, 1.4], "Si92": [-0.45, 0.06, -1.1], "H214": [-0.9, 1.71, 1.62], "Ge100": [0.14, 2.32, -0.54], "H215": [0.7, 1.97, 1.88], "O156": [1.91, 1.34, 3.0], "O185": [0.61, -0.8, 3.74], "Ge93": [2.31, 3.13, -1.47], "Si97": [-1.57, 4.06, -0.62], "Si113": [-3.05, -1.78, 2.43], "O195": [-1.81, 4.1, 1.0], "Si124": [1.09, 0.65, 4.24], "O183": [1.0, 4.46, 1.17], "O190": [-2.68, -1.28, 3.91], "O203": [-0.19, 1.52, 4.67], "Si117": [-0.44, 4.24, 1.96]}}, "other_routes_in_r²SCAN": ["Its top lies 0.00 eV over the given one's, and in it Ge100–N213 doesn't change as named.", "Its top lies 0.33 eV over the given one's."], "run_times": ["r²SCAN relaxation in our DFT code (212 atoms): 55 s on 16 vCPUs (AMD EPYC).", "r²SCAN single point with a search for lower states in our DFT code, 5 runs (211 to 215 atoms): 140 to 564 s each on 16 vCPUs (AMD EPYC, AMD EPYC 9755).", "sketches of the reaction's routes from a model of springs: 4 s on 2 vCPUs (AMD EPYC).", "searches for saddles and their ends with a learned potential, and not DFT (215 atoms): 40 s on one shared H100.", "r²SCAN single point in our DFT code, 7 runs (215 atoms): 96 to 255 s each on 16 vCPUs (AMD EPYC, Intel Xeon, Intel Xeon 6975P-C).", "r²SCAN relaxation of a reaction's end in our DFT code, 15 runs (211 to 215 atoms): 159 to 698 s each on 16 vCPUs (AMD EPYC, Intel Xeon, Intel Xeon 6975P-C).", "search of the reaction's routes with the learned potential PET-MAD (215 atoms): 880 s on 16 vCPUs (Intel Xeon).", "r²SCAN elastic band in our DFT code, 3 runs (215 atoms): 1,266 to 4,971 s each on 32 vCPUs (AMD EPYC, AMD EPYC 9755).", "HSE06 relaxation in our DFT code (212 atoms): 328 s on 16 vCPUs (AMD EPYC).", "HSE06 single point with a search for lower states in our DFT code, 2 runs (211 to 212 atoms): 38 to 40 s each on one H200.", "HSE06 relaxation of a reaction's end in our DFT code, 2 runs (215 atoms): 601 to 1,335 s each on 32 vCPUs (AMD EPYC 9755, Intel Xeon).", "HSE06 elastic band in our DFT code (215 atoms): 7,443 s on 32 vCPUs (AMD EPYC).", "HSE06 single point with a search for lower states in our DFT code, 3 runs (215 atoms): 607 to 2,862 s each on 32 vCPUs (AMD EPYC, Intel Xeon).", "HSE06 relaxation of a reaction's end in our DFT code (211 atoms): 20 s on one H200.", "HISS single point with a search for lower states in our DFT code, 3 runs (215 atoms): 701 to 889 s each on 32 vCPUs (AMD EPYC).", "HISS single point with a search for lower states in our DFT code (212 atoms): 64 s on one H100.", "HISS single point with a search for lower states in our DFT code (211 atoms): 68 s on one H200.", "RPBE single point with a search for lower states in our DFT code, 5 runs (211 to 215 atoms): 89 to 231 s each on 16 vCPUs (AMD EPYC, Intel Xeon).", "r²SCAN+rVV10 single point with a search for lower states in our DFT code, 5 runs (211 to 215 atoms): 110 to 1,050 s each on 16 vCPUs (AMD EPYC, Intel Xeon).", "LC-ωPBE single point with a search for lower states in our DFT code, 3 runs (215 atoms): 2,112 to 4,256 s each on 32 vCPUs (AMD EPYC, Intel Xeon).", "LC-ωPBE single point with a search for lower states in our DFT code, 2 runs (211 to 212 atoms): 75 s each on one H200.", "r²SCAN displacements of hydrogen in our DFT code, 3 runs (215 atoms): 483 to 1,445 s each on 16 vCPUs (AMD EPYC, Intel Xeon)."]}